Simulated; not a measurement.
{"formula": "La3CS2", "space_group": "C2/c", "property": "Bader charges", "method": {"name": "r²SCAN, with Bader's analysis of the density", "program": "our DFT code", "known_error": "In our tests on over 100 crystals, our DFT code's and VASP's mean charges of an element differed by 0.01 e in the median, and by about 0.3 e at most, in perchlorates, where our DFT code's match a calculation with all the electrons."}, "notes": ["Sites are numbered by element in the order of the structure's list, and are given only where an element's atoms differ by 0.05 e or more.", "A Bader charge is not an oxidation state: in a salt it's usually smaller, and in an alloy it also counts how the atoms share the space.", "Our own script averages the atoms' charges, and gives any maximum of the density on a bond between two like atoms of a non-metal or metalloid to those atoms.", "Electrons between the atoms, as in an electride, count as an atom's unless the density has a maximum there."], "caution": "The crystal's structure or ground state is in some doubt; see the notes after the results.", "structure": {"cell": {"a": 13.085, "b": 5.862, "c": 8.012, "beta": 107.78}, "sites": [["La", "4e", 0, 0.0225, 0.25], ["La", "8f", 0.1456, 0.4995, 0.5729], ["C", "4e", 0, 0.4627, 0.25], ["S", "8f", 0.1716, 0.0005, 0.0858]], "relaxed_in": "r²SCAN", "starting_structure": "a calculated one from the Alexandria database"}, "values": {"mean_charges_e": {"La": 1.66, "C": -2.06, "S": -1.46}, "charges_of_unlike_sites_e": {"La1": 1.62, "La2": 1.68}, "mean_basin_volumes_Å3": {"La": 22.3, "C": 22.9, "S": 28.3}}, "ground_state": {"method": "r²SCAN", "program": "our DFT code", "energy_above_hull_meV_per_atom": 31, "magnetic_order": "none"}, "notes_on_the_results": {"notes": ["The remaining notes are on the crystal's structure and ground state.", "Another structure of this formula, one from Alexandria in space group Fddd, lies 23 meV per atom below the crystal."]}, "run_times": {"this_property": ["Our DFT code, r²SCAN single point with Bader charges (12 atoms, 288 k-points): 16 s on 16 vCPUs (Intel Xeon)."]}}